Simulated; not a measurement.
{"formula": "BN", "space_group": "Fmm2", "property": "surface energy and band edges", "of": {"face": "(0 1 0)", "termination": "BN, with BN at 3.29 Å beneath it as cut"}, "method": {"name": "r²SCAN+rVV10 on a slab, with HSE06 for the band edges that are marked so", "program": "dft", "known_error": "In our tests on ten faces, ionisation energies were on average 0.4 eV off in HSE06 and 0.8 in r²SCAN, and up to 1.1 and 1.7 too low (MgO), and seven faces' affinities 0.3 and 0.4 eV off on average, and up to 0.9 and 1.2; the surface energy is untested."}, "notes": ["Layers, chains or molecules can stay where the learned potential left them, with forces under the limit, so the outer atoms' moves are unsure.", "The cut breaks no bond between nearest neighbours.", "The slab is bare and stoichiometric. A learned potential (PET-OMat) chose its cut and starting positions, from which r²SCAN+rVV10 relaxed it, with its middle held. A reconstruction may have been missed.", "The remaining notes are on the crystal's structure and ground state.", "The gap in r²SCAN+rVV10 is typically 20 to 30% too narrow, by our tests."], "values": {"surface_energy_J_per_m2": 0.2, "cleavage_energy_meV_per_A2": 24.6, "ionisation_energy_eV": 5.85, "electron_affinity_eV": 1.97, "ionisation_energy_hse06_eV": 6.37, "electron_affinity_hse06_eV": 1.69, "gap_at_face_eV": 3.89, "tensile_surface_stress_averaged_over_directions_N_per_m": 0.0, "outer_atoms_move_out_from_slab_middle_A": {"N": 0.02, "B": 0.02}}, "measured": ["Measured on BN (cubic, F-43m): electron affinity -0.3 eV."], "structure": {"cell": {"a": 2.502, "b": 6.586, "c": 4.327}, "sites": [["B", "4a", 0, 0, 0], ["N", "4a", 0, 0, 0.3335]], "relaxed_in": "r²SCAN+rVV10", "starting_structure": "a calculated one from the Materials Project", "slab": {"atoms": 14, "thickness_A": 23.1, "surface_cell": {"a": 2.5, "b": 2.5, "gamma": 120.0}}}, "ground_state": {"method": "r²SCAN+rVV10", "program": "dft", "energy_above_hull_meV_per_atom": 0, "magnetic_order": "none"}, "run_times": {"this_property": ["The learned potential PET-OMat, first guess at the structure, which DFT may not use (2 atoms): 10 s on 4 vCPUs (AMD EPYC).", "The learned potential PET-OMat, screening and relaxations of candidate slabs (at most 128 atoms, 12 faces): 2.6 min on 16 vCPUs (AMD EPYC).", "r²SCAN+rVV10 relaxation in a fixed cell, 2 runs (49 k-points, cell with vacuum): 14 s (14 atoms, 2 steps) and 40 s (10 atoms, 3 steps) on 4 vCPUs (AMD EPYC).", "r²SCAN+rVV10 single point, 4 runs: from 4 s (2 atoms, 648 k-points) to 14 s (14 atoms, 81 k-points, cell with vacuum) on 4 vCPUs, summing to 34 s.", "r²SCAN+rVV10 single point with band energies (14 atoms, 81 k-points, bands at 76 k-points, cell with vacuum): 6 s on 16 vCPUs (AMD EPYC).", "r²SCAN+rVV10 single point with band energies, 2 runs (2 atoms, bands at 1 k-point): 2 s (360 k-points) and 4 s (500 k-points) on 4 vCPUs (AMD EPYC).", "HSE06 single point with band energies (2 atoms, 360 k-points, bands at 2 k-points): 8 s on 16 vCPUs (AMD EPYC).", "HSE06 single point (10 atoms, 25 k-points, cell with vacuum): 5 s on 16 vCPUs (AMD EPYC).", "Together these used 53 vCPU-minutes."]}}